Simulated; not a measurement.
{"formula": "La4CoZn", "space_group": "F-43m", "property": "Bader charges", "method": {"name": "r²SCAN, with Bader's analysis of an all-electron density by linearised augmented plane waves (LAPW), on the structure that was relaxed by PAW", "program": "The DFT code, after a first analysis in the DFT code", "known_error": "LAPW is used since a first analysis by PAW showed a very flat density between the atoms. There a small change of the density can create, remove or multiply the electrons outside the atoms, and the DFT code warns that even a small error or strain can change an atom's charge by over 1 e. We give no figure for LAPW's own error, and these values are for one functional, one volume and one k-mesh, and for its default basis. A larger basis can still change or remove a faint maximum."}, "notes": ["Sites are numbered by element in the order of the structure's list, and are given only where an element's atoms differ by 0.05 e or more.", "A Bader charge is not an oxidation state: in a salt it's usually smaller, and in an alloy it also counts how the atoms share the space.", "Our own script averages the atoms' charges, and gives any maximum of the density on a bond between two like atoms of a non-metal or metalloid to those atoms.", "Electrons between the atoms, as in an electride, count as an atom's unless the density has a maximum there.", "The remaining notes are on the crystal's structure and ground state.", "r²SCAN puts the magnetic metals Cr, Fe and Co too low in energy beside many of their compounds, so one that has been made can seem unstable, most of all where that element is among its competing phases."], "structure": {"cell": {"a": 13.843}, "sites": [["La", "16e", 0.0977, 0.0977, 0.0977], ["La", "24f", 0.3093, 0, 0], ["La", "24g", 0.5575, 0.25, 0.25], ["Co", "16e", 0.8893, 0.8893, 0.8893], ["Zn", "16e", 0.3234, 0.3234, 0.3234]], "relaxed_in": "r²SCAN", "starting_structure": "a guess, made by putting other elements into another crystal's structure, and relaxing or resizing it with learned potentials"}, "values": {"mean_charges_e": {"La": 0.68, "Co": -1.61, "Zn": -1.05}, "charges_of_unlike_sites_e": {"La1": 0.86, "La2": 0.54, "La3": 0.71}, "mean_basin_volumes_Å3": {"La": 28.4, "Co": 23.7, "Zn": 27.7}, "electrons_outside_the_atoms_per_formula_unit": 0.07}, "ground_state": {"method": "r²SCAN", "program": "dft", "energy_above_hull_meV_per_atom": 41, "magnetic_order": "none"}, "notes_on_the_results": {"notes": ["The density has maxima away from the nuclei, whose 0.07 electrons per formula unit belong to no atom.", "Those maxima are faint: on the way to a nearby nucleus the density falls by at most 0.42%. The charges of a formula unit's atoms add up to the electrons outside the atoms, and so depend on them too.", "A run by PAW on the same build, with a cutoff of 700 eV, has 0.07 electrons per formula unit outside the atoms, and the same charges within 0.01 e."]}, "run_times": {"this_property": ["r²SCAN single point with Bader charges (24 atoms, 5×5×5 k-mesh): 2.1 min on 4 vCPUs (Intel Xeon).", "r²SCAN all-electron LAPW single point with Bader charges (24 atoms, 5×5×5 k-mesh): 1.9 min on 16 vCPUs (Intel Xeon).", "r²SCAN single point with Bader charges (24 atoms, 5×5×5 k-mesh, 700 eV cutoff): 1.9 min on 4 vCPUs (Intel Xeon).", "Together these used 47 vCPU-minutes."]}}